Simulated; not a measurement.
{"formula": "HoPt2", "space_group": "Fd-3m", "property": "relaxed structure and ground state", "method": {"name": "r²SCAN", "program": "our DFT code", "spin_orbit_shift_from": {"band gap": "r²SCAN+SOC in VASP"}, "in_general": "The crystal is relaxed with density functional theory in our DFT code, a plane-wave PAW code, using r²SCAN, a meta-GGA functional, with spin. DFT starts from a learned potential's guess (PET-MAD or PET-OMat) where that lies near the starting structure, and from the starting structure too where the guess goes far. A few collinear magnetic orders are tried wherever a moment survives, and the relaxation keeps the starting symmetry unless such an order lowers it. All this is at 0 K, for perfectly ordered crystals, without zero-point energy, spin–orbit coupling, a Hubbard U or long-range dispersion forces.", "caveats": ["Holding 4f in the core leaves false steps in formation energy. Beyond La's own error against measurement, our sesquioxides in plain r²SCAN are bound too weakly by 0.4 eV for each Pr, 0.25 for Nd and 0.1 for Sm, and too strongly by up to 0.1 for Tb to Er and 0.2 for Tm.", "The steps are smaller in alloys. The energy above competing phases mostly cancels these steps. A frozen 4f shell overstates the lanthanides' contraction. In our r²SCAN tests against measured cells, insulators' volumes were typically 2% too large with Pr or Nd and 1 to 2% too small with Dy to Tm, against 0.5% too large with Y, La or Lu.", "Our PAW files hold the 4f electrons of Ho in the core, as those of a trivalent ion, so its 4f moments and levels are left out unless a method treats that shell by name."]}, "notes": ["Ho is calculated as trivalent, with its 4f electrons held in the core, so their moment and levels are left out. Its PAW file is pslibrary's, regenerated by Quantum ESPRESSO 7.5's atomic code with an added f projector that was set by agreement with VASP.", "Holding 4f in the core leaves false steps in formation energy. Beyond La's own error against measurement, our sesquioxides in plain r²SCAN are bound too weakly by 0.4 eV for each Pr, 0.25 for Nd and 0.1 for Sm, and too strongly by up to 0.1 for Tb to Er and 0.2 for Tm. Gd's and Lu's, with 4f in the valence, are 0.15 and 0.2 too weak on that scale. The steps are smaller in alloys. The energy above competing phases mostly cancels these steps. A frozen 4f shell overstates the lanthanides' contraction. In our r²SCAN tests against measured cells, insulators' volumes were typically 2% too large with Pr or Nd and 1 to 2% too small with Dy to Tm, against 0.5% too large with Y, La or Lu."], "structure": {"origin_choice": 2, "cell": {"a": 7.614}, "sites": [["Ho", "8a", 0.125, 0.125, 0.125], ["Pt", "16d", 0.5, 0.5, 0.5]], "relaxed_in": "r²SCAN", "starting_structure": "a measured one from the Crystallography Open Database", "before_relaxation": {"space_group": "Fd-3m", "origin_choice": 2, "cell": {"a": 7.586}, "sites": [["Ho", "8a", 0.125, 0.125, 0.125], ["Pt", "16d", 0.5, 0.5, 0.5]]}}, "values": {"volume_Å3_per_atom": 18.39, "density_g_per_cm3": 16.71, "band_gap_eV": 0.0, "band_gap_with_spin_orbit_eV": 0.0, "magnetic_order_without_4f_moments": "none"}, "measured": ["Measured at an unlisted temperature: a = 7.586 Å (Transactions of the Metallurgical Society of AIME 236, 1509, 1966; COD 1537883). The relaxed volume is 1.1% larger."], "notes_on_the_results": {"notes": ["Relaxed HoPt₂: space group Fd-3m, 6 atoms in the primitive cell, 18.39 Å³ per atom, 16.71 g/cm³", "Neighbours: Ho has 12 Pt at 3.16 Å and 4 Ho at 3.30 Å. Pt has 6 Pt at 2.69 Å and 6 Ho at 3.16 Å [icosahedron].", "Formation energy: −1.211 eV per atom, from hcp Ho (space group P6_3/mmc; taken without spin, though weak 5d moments would lower it by about 20 meV per atom) and fcc Pt (space group Fm-3m).", "Magnetism: no moments. No lower state came from starting with parallel or opposed spins. Ho's 4f moment is left out, since its 4f electrons are held in the core.", "Band gap (r²SCAN): none, so it is a metal. The density of states at the Fermi level, averaged over about 0.1 eV, is 0.49 per eV per atom.", "In VASP's r²SCAN it is a metal with spin–orbit coupling and without it. The coupling lowers the density of states at the Fermi level by 0.04 per eV per atom, which would take the value in our DFT code's r²SCAN to 0.45.", "In VASP's r²SCAN the coupling raises the formation energy by 0.029 eV per atom, which would take the value in our DFT code's r²SCAN to −1.182."]}, "run_times": {"this_calculation": ["The learned potential PET-OMat, first guess at the structure, which DFT may not use (6 atoms): 7 s on 4 vCPUs (AMD EPYC).", "Our DFT code, r²SCAN single point, 9 runs (6 atoms): from 5 s (7×7×7 k-mesh, light settings) to 9 s (7×7×7 k-mesh, spin-polarised, light settings) on 4 vCPUs (Intel Xeon), summing to 58 s.", "Our DFT code, r²SCAN single point, 3 runs (12 atoms, spin-polarised, light settings): from 6 s to 19 s (both of those: 256 k-points) on 16 vCPUs, summing to 43 s.", "Our DFT code, r²SCAN relaxation (6 atoms, 7×7×7 k-mesh, 4 steps): 8 s on 4 vCPUs (Intel Xeon).", "Our DFT code, r²SCAN single point with band energies (6 atoms, 432 k-points, bands at 72 k-points): 8 s on 4 vCPUs (Intel Xeon)."]}}